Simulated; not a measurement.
{"formula": "Y7Co6Sn23", "space_group": "P-3m1", "property": "Bader charges", "method": {"name": "r²SCAN, with Bader's analysis of the density", "program": "our DFT code", "known_error": "In our tests on over 100 crystals, our DFT code's and VASP's mean charges of an element differed by 0.01 e in the median, and by about 0.3 e at most, in perchlorates, where our DFT code's match a calculation with all the electrons."}, "notes": ["Sites are numbered by element in the order of the structure's list, and are given only where an element's atoms differ by 0.05 e or more.", "A Bader charge is not an oxidation state: in a salt it's usually smaller, and in an alloy it also counts how the atoms share the space.", "Our own script averages the atoms' charges, and gives any maximum of the density on a bond between two like atoms of a non-metal or metalloid to those atoms.", "Electrons between the atoms, as in an electride, count as an atom's unless the density has a maximum there.", "The values leave out spin–orbit coupling.", "The remaining notes are on the crystal's structure and ground state.", "r²SCAN puts the magnetic metals Cr, Fe and Co too low in energy beside many of their compounds, so one that has been made can seem unstable, most of all where that element is among its competing phases. r²SCAN puts grey tin, the reference for Sn, about 0.1 eV per atom too far below white tin, the metal (against the real difference in Mehl et al., arXiv:2010.07168). So a metal's formation energy can be about 0.1 eV too high for each Sn atom, as our fit to measured intermetallics also finds, with a wide scatter. That changes its energy above the hull only where elemental Sn is a competing phase."], "caution": "The crystal's structure or ground state is in some doubt; see the notes after the results.", "structure": {"cell": {"a": 9.683, "c": 9.856}, "sites": [["Y", "1a", 0, 0, 0], ["Y", "6i", 0.4775, 0.5225, 0.3069], ["Co", "6i", 0.167, 0.833, 0.8036], ["Sn", "1b", 0, 0, 0.5], ["Sn", "2d", "1/3", "2/3", 0.1126], ["Sn", "2d", "1/3", "2/3", 0.8198], ["Sn", "6g", 0.3468, 0, 0], ["Sn", "6i", 0.1165, 0.8835, 0.2757], ["Sn", "6i", 0.219, 0.781, 0.5502]], "relaxed_in": "r²SCAN", "starting_structure": "a calculated one from the Materials Project"}, "values": {"mean_charges_e": {"Y": 1.57, "Co": -0.62, "Sn": -0.31}, "charges_of_unlike_sites_e": {"Y1": 1.67, "Y2": 1.55, "Sn1": -0.34, "Sn2": -0.84, "Sn3": -0.08, "Sn4": -0.08, "Sn5": -0.2, "Sn6": -0.56}, "mean_basin_volumes_Å3": {"Y": 16.3, "Co": 15.9, "Sn": 25.7}}, "ground_state": {"method": "r²SCAN", "program": "our DFT code", "energy_above_hull_meV_per_atom": 15, "magnetic_order": "none"}, "notes_on_the_results": {"notes": ["The remaining notes are on the crystal's structure and ground state.", "Learned potentials relaxed some other structures of this formula and put them higher, and DFT didn't calculate them, so one may still be lower."]}, "run_times": {"this_property": ["Our DFT code, r²SCAN single point with Bader charges (36 atoms, 5×5×5 k-mesh): 56 s on 16 vCPUs (AMD EPYC)."]}}